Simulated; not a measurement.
{"formula": "Sr2AuP", "space_group": "Fm-3m", "property": "effective masses", "method": {"name": "r²SCAN+rVV10 without spin–orbit coupling or phonons, as the bare bands' conductivity masses, averaged over each edge's carriers at 300 K", "program": "The DFT code and BoltzTraP2 26.3.1", "known_error": "In our tests against HSE06 with spin–orbit coupling, r²SCAN's mean masses were 8% off for the electrons of 12 semiconductors and 13% off for the holes of nine, which were mostly too light."}, "notes": ["The distance to the next band is the least at one k-point, among the states within 0.1 eV of the edge.", "Spin–orbit coupling on its heavy atoms can change the masses markedly.", "Coordinates of k are in the reciprocal axes of the conventional cell."], "caution": "The crystal's structure or ground state is in some doubt; see the notes after the results.", "structure": {"cell": {"a": 7.466}, "sites": [["Sr", "8c", 0.25, 0.25, 0.25], ["Au", "4a", 0, 0, 0], ["P", "4b", 0.5, 0.5, 0.5]], "relaxed_in": "r²SCAN+rVV10", "starting_structure": "a calculated one from the Alexandria database"}, "values": {"electron_mass_mₑ": 0.18, "electron_density_of_states_mass_mₑ": 1.1, "effective_density_of_conduction_states_at_300_K_per_cm3": 2.9e+19, "conduction_bottom_at": "near k = (0.43, 0, 0)", "distance_to_the_next_conduction_band_eV": 1.24, "hole_mass_mₑ": 0.23, "hole_density_of_states_mass_mₑ": 1.0, "effective_density_of_valence_states_at_300_K_per_cm3": 2.5e+19, "valence_top_at": "L", "distance_to_the_next_valence_band_eV": 0.97}, "ground_state": {"method": "r²SCAN+rVV10", "program": "dft", "energy_above_hull_meV_per_atom": 61, "magnetic_order": "none"}, "notes_on_the_results": {"notes": ["The remaining notes are on the crystal's structure and ground state.", "Another structure of this formula, one from Alexandria in space group P2_1/m, lies 24 meV per atom below the crystal.", "At its size, the gap in r²SCAN+rVV10 is typically 20 to 40% too narrow, by our tests, and can be under half the real one."]}, "run_times": {"this_property": ["r²SCAN+rVV10 single point with band energies, 7 runs (4 atoms, 6×6×6 k-mesh): from 6 s (bands at 1 k-point) to 15 s (bands at 320 k-points) on 4 vCPUs (Intel Xeon), summing to 81 s.", "BoltzTraP2, band interpolation and Boltzmann transport (4 atoms, 3 bands, 564 irreducible k-points): 23 s on 4 vCPUs (AMD EPYC).", "Together these used 6.9 vCPU-minutes."]}}